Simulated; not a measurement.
{"step": "CH3CH2OH* → CH3CH2O* + H*", "covered_by": "(Cp)*, 3 in the cell, or 1.9 a nm²", "abbreviations": {"Cp": "cyclopentadienyl, C5H5"}, "face": "Ru(0001)", "about": "Part of a network of reactions for the thermal atomic layer deposition of Ru on itself. The slab was cut from the crystal at rev-vdW-DF2's lattice (a = 2.711, c = 4.276 Å), and is 6.4 Å thick, with its lowest 50% of atoms held. In rev-vdW-DF2's tests of this slab with Cl, CO and an adatom, a finer k-mesh than the energies' moved an energy of adsorption by up to 0.01 eV (0.5%), a wider cell (where the site was the same) by 0.01 eV (0.6%), and more held layers by 0.07 eV (3.3%), where the percentages are of those energies' mean size.", "method": "Plane-wave PAW DFT in our DFT code. rev-vdW-DF2 made the structures and vibrations, from starts that learned potentials proposed, and r²SCAN+rVV10, optB88-vdW and RPBE are single points on those structures. optB88-vdW is close kin to rev-vdW-DF2, so their agreement shows little. RPBE has no dispersion, so it binds large fragments too weakly, to the slab and to each other. A star marks what is adsorbed. Energies are electronic, with no zero-point energy unless they say so. PET-MAD ran with D3 dispersion. The slab is Ru100, with its lowest 50 atoms held, in a cell of 1.59 nm² by 25 Å, with a dipole correction. Its k-mesh is 2×2 shifted for structures and 3×3 shifted for energies, which are extrapolated from a Gaussian smearing of 0.2 eV. Each energy had a search for lower electronic states. rev-vdW-DF2's also tested for a magnet, and the other methods have spin only where it found one. In a bond or a structure the slab's atoms are marked (s) and the layer's (l), and z is from the slab's highest atom under the layer alone. Atoms count as bonded within 1.22 times the sum of their covalent radii plus 0.1 Å, and hollows of different stacking aren't told apart. Wavenumbers are with the slab held still, so by the reduced mass the stretch of a bond to one of its atoms is too low, by up to about half where that atom is much the lighter. The layer is held still too, so the stretch of a heavy atom's bond to one of its light atoms can be several times too low. The layer's copies are spectators, and whatever the equation names is added to them. Every structure has that same count, which stay whole on the slab but are arranged anew, and its energy is taken against the layer alone, as its own search arranged it, which needn't be the lowest way. What is added can squeeze the spectators into the rest of a small cell, which can cost more than on a wide face at this coverage. Only a metal atom that is added, bare or in a complex, may bond to spectators, and not if one of its ligands is their like. Any other bond to one counts as another species, and so as another step. Whether such a layer would form, or last at a process's temperature, isn't tested here. Each reactant and product is at its lowest found, in a cell of its own with the whole layer.", "the_layer_alone_in_rev-vdW-DF2": {"copies_by_their_bonds": {"C to 1 Ru (×5)": 3}}, "search": "The learned potential PET-MAD began 18 scans and 40 guesses with the bonds half made, tried tops in 64 further arrangements of the spectators, and refined the lowest. DFT tried 4 of its lowest paths, and a lower one may exist. Moves between sites, of the spectators too, are taken to be faster than the step.", "known_errors": ["Against 15 barriers of small molecules on Ru, Rh, Ir and NiAl, derived from measurements (three are those of functionals that match molecular beams, one of them RPBE), the mean absolute error was 0.41 eV (46% of the mean size) in rev-vdW-DF2, 0.50 (55%) in r²SCAN+rVV10, 0.35 (39%) in optB88-vdW and 0.16 (18%) in RPBE. On average rev-vdW-DF2 put the 7 from the gas 0.56 eV (77%) too low, the 5 splittings on the surface 0.29 eV (31%) too low and the 3 recombinations 0.28 eV (22%) too high. In rev-vdW-DF2, 29 differences between them of over 0.2 eV (0.87 on average) were 58% off, and 86% had the right sign. So rev-vdW-DF2 missed our pass mark (0.2 eV and 25%, with differences under 50% off and 85% right in sign). RPBE met it. Trends between faces are barely tested. No measured case had a halogen, a precursor or a large ligand, or was on Mo or a silicide.", "That check is of clean faces. Among spectators only two values were checked, water's binding among O on Ru and CO's barrier to burning among O on Rh (with 0.44 of a layer, against the measured 0.5), and the mean absolute error was 0.18 eV (20% of the mean size) in rev-vdW-DF2, 0.33 (37%) in r²SCAN+rVV10, 0.18 (21%) in optB88-vdW and 0.27 (30%) in RPBE. These are too few for a pass.", "A lower arrangement may exist. A fragment that is no step's reactant has seldom had such a start.", "Of 161 random states and tops on covered faces, a search twice as long from another seed found one lower by over 0.1 eV for 29 (18%), by 1.12 eV at most, and only a higher one for 25. It found one for 1 of the 2 that had none.", "In 14 random cases with no spin in the narrower cells, VASP's r²SCAN+rVV10 gave the saddles' heights over their two ends within 0.008 eV of this program's on average (1.0% of their mean size), and 0.04 eV at worst."], "outcome": "The top is a saddle that was converged on DFT's forces, with a negative curvature along its mode. DFT relaxations from its two sides gave the structures before and after it. Those could stop at 0.05 eV/Å, so either may be a shelf and no true minimum.", "top_above_the_reactants_eV": {"covered": {"rev-vdW-DF2": 0.52, "r²SCAN+rVV10": 0.57, "optB88-vdW": 0.57, "RPBE": 0.57, "range": "0.05 eV, 9% of their mean size (0.05 eV without RPBE)"}, "clean": {"rev-vdW-DF2": 0.72, "r²SCAN+rVV10": 0.77, "optB88-vdW": 0.77, "RPBE": 0.85}}, "top_above_the_free_molecule_eV": {"covered": {"rev-vdW-DF2": -0.16, "r²SCAN+rVV10": -0.28, "optB88-vdW": -0.18, "RPBE": 0.89, "range": "1.17 eV, 310% of their mean size (0.12 eV without RPBE)", "signs": "differ, but only by RPBE's"}, "clean": {"rev-vdW-DF2": -0.12, "r²SCAN+rVV10": -0.25, "optB88-vdW": -0.11, "RPBE": 0.83}}, "top_above_the_products_eV": {"covered": {"rev-vdW-DF2": 1.2, "r²SCAN+rVV10": 1.31, "optB88-vdW": 1.22, "RPBE": 1.09, "range": "0.22 eV, 18% of their mean size (0.11 eV without RPBE)"}, "clean": {"rev-vdW-DF2": 1.47, "r²SCAN+rVV10": 1.6, "optB88-vdW": 1.47, "RPBE": 1.39}}, "reaction_energy_eV": {"covered": {"rev-vdW-DF2": -0.68, "r²SCAN+rVV10": -0.74, "optB88-vdW": -0.65, "RPBE": -0.52, "range": "0.22 eV, 34% of their mean size (0.09 eV without RPBE)", "signs": "agree"}, "clean": {"rev-vdW-DF2": -0.75, "r²SCAN+rVV10": -0.83, "optB88-vdW": -0.7, "RPBE": -0.54}}, "rise_of_the_top_from_the_clean_face_eV": {"rev-vdW-DF2": -0.04, "r²SCAN+rVV10": -0.03, "optB88-vdW": -0.07, "RPBE": 0.07, "range": "0.14 eV, of values near zero (0.04 eV without RPBE)", "signs": "differ, but only by RPBE's"}, "rates": {"about": "By transition-state theory, at kT/h over the highest in free energy of the top and the two sides, with no tunnelling, diffusion or count of equivalent paths. Where two fragments meet, a constant is per site, and is to be multiplied by both coverages. The adsorbate's atoms vibrate harmonically on a rigid slab, with imaginary modes and those under 50 cm⁻¹ raised to that, which understates the entropy of what is loosely bound. They leave out the layer's own vibrations and the entropy of its arrangements.", "°C": [200, 300, 400], "forward": {"rev-vdW-DF2_zero_point_change_to_the_top_eV": -0.24, "rev-vdW-DF2_prefactor_over_the_top_at_300_°C_per_s": "4.9e+12", "log10_rate_constant_per_s": {"rev-vdW-DF2": [9.6, 10.2, 10.6], "r²SCAN+rVV10": [9.1, 9.8, 10.3], "optB88-vdW": [9.0, 9.7, 10.2], "RPBE": [9.1, 9.8, 10.3], "range": [0.6, 0.5, 0.4], "range_without_RPBE": [0.6, 0.5, 0.4]}}, "backward": {"rev-vdW-DF2_zero_point_change_to_the_top_eV": -0.11, "rev-vdW-DF2_prefactor_over_the_top_at_300_°C_per_s": "1.2e+13", "log10_rate_constant_per_s": {"rev-vdW-DF2": [1.4, 3.5, 5.0], "r²SCAN+rVV10": [0.3, 2.6, 4.2], "optB88-vdW": [1.2, 3.3, 4.9], "RPBE": [2.6, 4.5, 5.8], "range": [2.3, 1.9, 1.6], "range_without_RPBE": [1.1, 0.9, 0.8]}}, "from_the_gas": {"about": "Of an ideal gas that is trapped at every collision, and then either leaves or takes this step, on 15 sites a nm². It assumes a free way to where the path begins, which may be a ready hole in the layer, so the real chance may be orders of magnitude lower.", "collisions_per_site_and_s_at_10_Pa": [12000.0, 11000.0, 10000.0], "log10_chance_per_collision_if_the_way_in_is_free": {"rev-vdW-DF2": [-0.5, -0.9, -1.2], "r²SCAN+rVV10": [0.0, -0.2, -0.5], "optB88-vdW": [-0.4, -0.8, -1.1], "RPBE": [-11.6, -10.2, -9.1], "range": [11.6, 10.0, 8.6], "range_without_RPBE": [0.5, 0.7, 0.7]}}}, "in_rev-vdW-DF2": {"apart": {"CH3CH2OH*": "O to 1 Ru", "CH3CH2O*": "O to 3 Ru", "H*": "H to 3 Ru"}, "along_the_path": {"before": {"eV_against_the_top_on_the_structures_mesh": -0.52, "parting_O8–H9_Å": 0.99, "bonded": "O to 1 Ru"}, "top": {"eV_against_the_top_on_the_structures_mesh": 0.0, "parting_O8–H9_Å": 1.4, "bonded": "O to 1 Ru; H to 1 Ru"}, "after": {"eV_against_the_top_on_the_structures_mesh": -0.88, "parting_O8–H9_Å": 3.23, "bonded": "O to 1 Ru; H to 3 Ru"}}, "at_the_top": {"bonds_to_the_slab_Å": {"O8–Ru(s)": [2.16], "H9–Ru(s)": [1.96]}, "own_bonds_Å": {"C1–H2": 1.1, "C1–H3": 1.11, "C1–H4": 1.1, "C1–C5": 1.52, "C5–H6": 1.13, "C5–H7": 1.11, "C5–O8": 1.42}, "bader_charge_e": -0.4, "bader_charges_e": {"C1": 0.02, "H2": -0.0, "H3": -0.01, "H4": -0.01, "C5": 0.5, "H6": -0.03, "H7": -0.0, "O8": -0.99, "H9": 0.11}, "work_function_eV": {"the_layer_alone": 3.97, "with_it": 3.88}, "wavenumbers_cm-1": "1195i 61 70 121 147 207 255 334 424 636 765 820 866 1014 1071 1109 1223 1309 1340 1403 1413 1429 2608 2870 2886 2963 3002", "to_the_nearest_spectators_Å": ["O8–H(l) 2.15", "H6–H(l) 2.51", "H4–H(l) 2.98"], "structure_Å": "C1 0.00 0.00 3.37; H2 -0.34 -0.83 4.01; H3 0.61 -0.43 2.55; H4 0.64 0.67 3.96; C5 -1.18 0.76 2.80; H6 -0.81 1.60 2.15; H7 -1.79 1.22 3.60; O8 -2.02 -0.11 2.04; H9 -3.00 0.54 1.29; Ru(s) -1.63 -0.42 -0.06; Ru(s) -3.04 1.93 -0.09; H(l) -2.27 -2.19 2.48; H(l) -2.07 3.73 2.56; H(l) 3.05 1.31 2.33"}}, "notes": ["Some of the clean face's values are from a cell of another width.", "In RPBE the reactant lies above the free molecule at this structure, so barriers and rates from that state mean little there."], "doubts": ["The barrier to getting through the layer from the gas has no estimate here, and may be what limits this step."], "run_times": ["a search for a fragment's layers with the learned potential PET-MAD (180 atoms): 3,117 s on 16 vCPUs (AMD EPYC).", "anneals by molecular dynamics, and relaxations with a learned potential, and not DFT (130 atoms): 112 s on one shared H100.", "relaxations with a learned potential, and not DFT (130 atoms): 1 s on one shared H100.", "rev-vdW-DF2 relaxation of a slab in our DFT code, 4 runs (130 atoms): 353 to 556 s each on 16 vCPUs (AMD EPYC).", "rev-vdW-DF2 single point on a slab in our DFT code, with a search for lower electronic states, 3 runs (130 to 139 atoms): 96 to 1,180 s each on 16 vCPUs (AMD EPYC).", "a search for a fragment's poses with the learned potential PET-MAD (109 atoms): 677 s on 16 vCPUs (AMD EPYC).", "a search for a step's saddles with the learned potential PET-MAD, 2 runs (109 to 139 atoms): 717 to 2,109 s each on 16 vCPUs (AMD EPYC).", "a search for a fragment's poses among spectators with the learned potential PET-MAD (139 atoms): 700 s on 16 vCPUs (AMD EPYC).", "rev-vdW-DF2 search for a saddle and its ends in our DFT code, with the learned potential PET-MAD choosing the steps, 2 runs (139 atoms): 1,698 to 4,122 s each on 16 vCPUs (AMD EPYC).", "r²SCAN+rVV10 single point on a slab in our DFT code, with a search for lower electronic states, 2 runs (130 to 139 atoms): 556 to 1,330 s each on 16 vCPUs (Intel Xeon).", "optB88-vdW single point on a slab in our DFT code, with a search for lower electronic states, 2 runs (130 to 139 atoms): 99 to 152 s each on 16 vCPUs (AMD EPYC).", "RPBE single point on a slab in our DFT code, with a search for lower electronic states, 2 runs (130 to 139 atoms): 92 to 138 s each on 16 vCPUs (AMD EPYC, Intel Xeon).", "rev-vdW-DF2 force constants of an adsorbate by finite differences in our DFT code, 2 runs (139 atoms): 1,325 to 1,346 s each on 16 vCPUs (AMD EPYC)."]}